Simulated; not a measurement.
{"formula": "C17H13Cl2NO4", "space_group": "P-1", "property": "spin–orbit splittings at the band edges", "method": {"name": "r²SCAN with spin–orbit coupling", "program": "dft", "known_error": "In our tests on 11 semiconductors with no atom heavier than tellurium, r²SCAN's split-off energies were typically 5% under the measured ones (in Carrier and Wei, arXiv:cond-mat/0403409), while its gaps are usually too narrow, and its spin splittings have had only one test against measurement (Sakano et al., arXiv:1205.3005)."}, "notes": ["The bands, and so the gap, were made self-consistent with spin–orbit coupling, with no atom moved.", "The crystal has an inversion, which with time reversal keeps every level twofold, so no band's spins are split.", "Coordinates of k are in the reciprocal axes of the conventional cell.", "The remaining notes are on the crystal's structure and ground state.", "In a crystal of molecules, the gap in r²SCAN+rVV10 was typically 35 to 45% narrower than by G₀W₀ in our tests."], "values": {"r²SCAN_gap_without_the_coupling_eV": 2.64, "r²SCAN_gap_with_the_coupling_eV": 2.64, "valence_top_at": "near k = (−0.42, 0.42, 0.5)", "conduction_bottom_at": "zone-boundary point k = (0, 0.5, 0)", "valence_spin_splitting_meV": 0, "valence_spin_splitting_coefficient_α_eV_Å": 0, "conduction_spin_splitting_meV": 0, "conduction_spin_splitting_coefficient_α_eV_Å": 0}, "structure": {"cell": {"a": 7.65, "b": 7.99, "c": 13.688, "alpha": 100.44, "beta": 102.77, "gamma": 104.76}, "sites": [["C", "2i", 0.0101, 0.2055, 0.1494], ["C", "2i", 0.0162, 0.0153, 0.2681], ["C", "2i", 0.0819, 0.3793, 0.1325], ["C", "2i", 0.0897, 0.1784, 0.2457], ["C", "2i", 0.1356, 0.1175, 0.8024], ["C", "2i", 0.1432, 0.9293, 0.9228], ["C", "2i", 0.1665, 0.3879, 0.5644], ["C", "2i", 0.2139, 0.0873, 0.8969], ["C", "2i", 0.2163, 0.5132, 0.2066], ["C", "2i", 0.2347, 0.5469, 0.7322], ["C", "2i", 0.2744, 0.694, 0.1881], ["C", "2i", 0.3062, 0.4902, 0.3117], ["C", "2i", 0.3532, 0.3939, 0.575], ["C", "2i", 0.3802, 0.9208, 0.6264], ["C", "2i", 0.4234, 0.5619, 0.7494], ["C", "2i", 0.4887, 0.9894, 0.2663], ["C", "2i", 0.4843, 0.4832, 0.6696], ["H", "2i", 0.02, 0.4034, 0.0589], ["H", "2i", 0.0604, 0.3207, 0.491], ["H", "2i", 0.1321, 0.5748, 0.3766], ["H", "2i", 0.1931, 0.2421, 0.7836], ["H", "2i", 0.2049, 0.9061, 0.9964], ["H", "2i", 0.1836, 0.6054, 0.7936], ["H", "2i", 0.2581, 0.9696, 0.6137], ["H", "2i", 0.3314, 0.7763, 0.6156], ["H", "2i", 0.3642, 0.0339, 0.2514], ["H", "2i", 0.394, 0.3309, 0.5106], ["H", "2i", 0.4428, 0.9905, 0.7945], ["H", "2i", 0.453, 0.9478, 0.5682], ["H", "2i", 0.4781, 0.3656, 0.1759], ["O", "2i", 0.1905, 0.7402, 0.1167], ["O", "2i", 0.2368, 0.3007, 0.3172], ["O", "2i", 0.2718, 0.5944, 0.3911], ["O", "2i", 0.429, 0.8003, 0.2614], ["N", "2i", 0.1064, 0.4617, 0.6411], ["Cl", "2i", 0.1178, 0.9802, 0.3853], ["Cl", "2i", 0.411, 0.2537, 0.9808]], "relaxed_in": "r²SCAN+rVV10", "starting_structure": "a measured one from the Crystallography Open Database"}, "ground_state": {"method": "r²SCAN+rVV10", "program": "dft", "energy_above_hull_meV_per_atom": 294, "magnetic_order": "none"}, "notes_on_the_results": {"notes": ["Without the coupling, neither edge is a threefold level that lies clear of the other bands, so no split-off energy is given.", "The remaining notes are on the crystal's structure and ground state.", "Its volume ends 7% smaller than in the measured structure from which it began. The calculation leaves out thermal and zero-point expansion."]}, "run_times": {"this_property": ["r²SCAN single point, 2 runs (74 atoms): 19 s (18 k-points) and 49 s (64 k-points) on 16 vCPUs (Intel Xeon).", "r²SCAN single point with band energies, 3 runs (74 atoms, 18 k-points): from 45 s (bands at 30 k-points) to 58 s (bands at 75 k-points) on 16 vCPUs (Intel Xeon), summing to 2.6 min.", "r²SCAN+SOC single point with band energies (74 atoms, 18 k-points, with a search for the band edges over many further k-points): 58 s on 16 vCPUs (Intel Xeon).", "Together these used 75 vCPU-minutes."]}}